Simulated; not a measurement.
{"material": "Fd-3m C(111) on Fm-3m Au(111)", "what": "A dielectric film's permittivity, and the inverse capacitance of its ideal interface, calculated in r²SCAN+rVV10", "check_against_measurements": "The interface capacitance from this method failed its check against measurements, so it is only an ideal, abrupt interface's and shouldn't be taken for a real device's. On six measured capacitors it did worse than guessing, being about 60 m²/F too low for two of amorphous Al₂O₃, for which sapphire stood in, and from 7 too low to 9 too high for the others. The permittivities were far better than guessing, but also missed the bars that were set beforehand: the static one through a few crystals with soft modes, and the electronic one narrowly.", "cell": {"method": "Both lattices are from r²SCAN+rVV10 in VASP, and the electrode is strained to fit the film. This is the pair's smallest fit, whose faces needn't be those that would grow. The learned potential PET-MAD, with D3's dispersion, relaxed 32 placings and chose the endings and how the two lie. r²SCAN+rVV10 in our DFT code then relaxed the stack to 0.01 eV/Å, within any symmetry that it nearly had, and with the electrode's last 3 Å held where that potential left it. The DFT runs have no spin. It wasn't searched for unstable modes, and nothing tests whether the two would react.", "film": {"bulk_lattice_lengths_A": [3.559, 3.559, 3.559], "atoms": 92, "thickness_between_outer_atoms_A": 22.1, "plane_at_the_interface_before_relaxing": "4 C"}, "electrode": {"bulk_lattice_lengths_A": [4.112, 4.112, 4.112], "atoms": 15, "thickness_between_outer_atoms_A": 9.5, "plane_at_the_interface_before_relaxing": "3 Au", "strain_in_the_plane": "−0.1% and −0.1%"}, "shortest_distance_across": "2.24 Å, from the electrode's Au to the film's C"}, "warnings": ["Hydrogen closes the film's outer face."], "with_frozen_ions": {"method": "r²SCAN+rVV10, with electrons and then holes drawn in by a charged sheet over the film. The ions are frozen.", "program": "our DFT code", "no_value": "The gate changed the filling of the film's own levels by more than our limit, which is 2% of the added carriers, with both electrons and holes. That says nothing of a real stack's leakage, since this functional's gaps are too narrow and the levels may belong to the film's cut faces."}, "bulk_crystal": {"method": "The dielectric response of the film's bulk crystal in r²SCAN+rVV10, along the film's normal, at 0 K and in a fixed cell", "program": "our DFT code", "known_error": "Against measurements, the electronic value was 5% too high on average (41 crystals). The static one was a median of 5% off (43), but up to 60% too high where a mode is soft, and over three times too high in rutile.", "pressure_at_this_lattice_GPa": -0.5, "static_permittivity": 5.79, "electronic_permittivity": 5.79}, "structure": {"about": "As relaxed above. The first 92 atoms are the film's.", "cell_in_the_plane_A": [[5.033, 0.0], [-2.516, 4.359]], "symbols": "C C C C C C C C C C C C C C C C C C C C C C H C C C C C C C C C C C C C C C C C C C C C C H C C C C C C C C C C C C C C C C C C C C C C H C C C C C C C C C C C C C C C C C C C C C C H Au Au Au Au Au Au Au Au Au Au Au Au Au Au Au", "positions_A": "-0.41 0.02 38.63; 0.84 0.74 38.15; 0.84 0.74 36.60; -0.41 1.47 36.09; -0.41 1.47 34.54; -0.41 0.02 34.03; -0.41 0.02 32.49; 0.84 0.74 31.98; 0.84 0.74 30.44; -0.41 1.47 29.92; -0.41 1.47 28.38; -0.41 0.02 27.87; -0.41 0.02 26.33; 0.84 0.74 25.82; 0.84 0.74 24.27; -0.41 1.47 23.76; -0.41 1.47 22.22; -0.42 0.02 21.71; 2.10 4.37 20.16; 0.84 0.73 19.66; 0.83 0.72 18.07; -0.41 1.47 17.66; -0.41 0.02 39.74; -1.67 2.20 38.63; -0.41 2.92 38.15; -0.41 2.92 36.60; -1.67 3.65 36.09; -1.67 3.65 34.54; -1.67 2.20 34.03; -1.67 2.20 32.49; -0.41 2.92 31.98; -0.41 2.92 30.44; -1.67 3.65 29.92; -1.67 3.65 28.38; -1.67 2.20 27.87; -1.67 2.20 26.33; -0.41 2.92 25.82; -0.41 2.92 24.27; -1.67 3.65 23.76; -1.67 3.65 22.22; -1.67 2.20 21.71; -1.67 2.20 20.16; -0.40 2.92 19.66; -0.39 2.92 18.07; -1.66 3.62 17.62; -1.67 2.20 39.74; 2.10 0.02 38.63; 3.36 0.74 38.15; 3.36 0.74 36.60; 2.10 1.47 36.09; 2.10 1.47 34.54; 2.10 0.02 34.03; 2.10 0.02 32.49; 3.36 0.74 31.98; 3.36 0.74 30.44; 2.10 1.47 29.92; 2.10 1.47 28.38; 2.10 0.02 27.87; 2.10 0.02 26.33; 3.36 0.74 25.82; 3.36 0.74 24.27; 2.10 1.47 23.76; 2.10 1.47 22.22; 2.10 0.02 21.71; -0.41 4.38 20.16; 3.35 0.76 19.66; 3.35 0.76 18.07; 2.07 1.47 17.62; 2.10 0.02 39.74; 0.84 2.20 38.63; 2.10 2.92 38.15; 2.10 2.92 36.60; 0.84 3.65 36.09; 0.84 3.65 34.54; 0.84 2.20 34.03; 0.84 2.20 32.49; 2.10 2.92 31.98; 2.10 2.92 30.44; 0.84 3.65 29.92; 0.84 3.65 28.38; 0.84 2.20 27.87; 0.84 2.20 26.33; 2.10 2.92 25.82; 2.10 2.92 24.27; 0.84 3.65 23.76; 0.84 3.65 22.22; 0.85 2.19 21.71; 0.85 2.19 20.16; 2.10 2.92 19.65; 2.10 2.92 18.07; 0.86 3.68 17.62; 0.84 2.20 39.74; 2.94 1.44 6.00; -1.25 2.89 8.43; 2.10 2.90 10.79; 2.97 1.45 13.12; -1.30 2.99 15.49; 0.43 2.89 6.00; 1.26 4.34 8.43; -0.42 4.35 10.79; 0.41 2.88 13.12; 1.22 4.28 15.48; -2.09 4.34 6.00; 1.26 1.44 8.43; -0.41 1.44 10.74; 0.41 0.03 13.12; 1.35 1.46 15.49"}, "run_times": ["structure search with the learned potential PET-MAD and D3 (107 atoms): 266 s on 16 vCPUs (Intel Xeon).", "r²SCAN+rVV10 relaxation of the stack in our DFT code (107 atoms): 372 s on 16 vCPUs (AMD EPYC).", "r²SCAN+rVV10 gating of the stack with frozen ions in our DFT code, 2 runs (107 atoms): 366 to 374 s each on 16 vCPUs (AMD EPYC).", "r²SCAN+rVV10 dielectric response of the bulk crystal in our DFT code (2 atoms): 11 s on 16 vCPUs (AMD EPYC)."]}